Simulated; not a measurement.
{"formula": "K3VO4", "space_group": "I-42m", "property": "relaxed structure and formation energy", "method": {"name": "r²SCAN", "program": "dft", "known_error": "On oxides and halides in our tests, it missed measured formation enthalpies by 0.07 eV per atom and volumes by 1% on average. Its competing phases and elements may have used one too. Put on one zero, their energies agreed within 0.13 meV per atom in nine of ten, but about one magnetic run in fifty ended in another state."}, "notes": ["The hull is built from a list of measured and predicted phases of these elements, in the same method. Most of those were relaxed by a learned potential and then loosely by DFT, which in a few left the potential's cell as it was.", "In our tests the cohesive energies of 22 transition metals missed by 0.4 eV per atom on average, and a compound carries its elements' errors in proportion.", "A label such as K1 counts that element's sites, in the structure's order.", "The formation energy is relative to bcc K, bcc V and O₂ molecules.", "In a chromate or an alkali metal's vanadate, the gap in r²SCAN can be too wide, as four were by 15 to 23% in our tests."], "caution": "Some of these results are doubtful; see the notes after them.", "values": {"formation_energy_eV_per_atom": -2.301, "energy_above_hull_meV_per_atom": 71, "cohesive_energy_eV_per_atom": 4.62, "band_gap_eV": 4.19, "gap_is_direct": true, "least_direct_gap_eV": 4.19, "density_g_per_cm3": 2.4, "volume_Å3_per_atom": 20.09, "magnetic_order": "none", "dimensions_of_bonding": 3, "is_polar": false, "nearest_neighbours_Å": {"V–O": 1.72, "K–O": 2.6}, "neighbours": {"K1": "4 O at 2.73 Å [KO₄, with angles of 97 and 138°]", "K2": "4 O at 2.60 Å [KO₄ tetrahedron, angles 105 to 112°]", "V": "4 O at 1.72 Å [VO₄ tetrahedron]", "O": "1 V at 1.72 Å and 3 K (2 at 2.60 and 1 at 2.73 Å)"}, "shortest_distances_of_other_pairs_Å": {"K–K": 3.8, "K–V": 3.8}, "lowest_mixture_of_other_formulas": [{"formula": "K4V2O7", "space_group": "C2/m", "share_of_atoms": 0.812, "formation_energy_eV_per_atom": -2.468, "structure_is_from": "the Materials Project"}, {"formula": "K2O", "space_group": "Fm-3m", "share_of_atoms": 0.188, "formation_energy_eV_per_atom": -1.167, "structure_is_from": "the Materials Project"}], "energy_above_that_mixture_meV_per_atom": -77}, "measured": ["Measured: volume 17.82 Å³/atom (diffraction)."], "structure": {"cell": {"a": 5.596, "c": 10.262}, "sites": [["K", "2a", 0, 0, 0], ["K", "4d", 0, 0.5, 0.25], ["V", "2b", 0, 0, 0.5], ["O", "8i", 0.1787, 0.1787, 0.4045]], "relaxed_in": "r²SCAN", "before_relaxation": {"source": "a calculated one from the Materials Project", "space_group": "I-42m", "cell": {"a": 6, "c": 8.704}, "sites": [["K", "2a", 0, 0, 0], ["K", "4d", 0, 0.5, 0.25], ["V", "2b", 0, 0, 0.5], ["O", "8i", 0.1704, 0.1704, 0.3915]]}}, "notes_on_the_results": {"notes": ["DFT reaches this structure both by itself and after a learned potential has taken the relaxation's first steps. No distortion of lower symmetry was looked for, except any that an order of spins or orbitals brings, so the crystal may be unstable against one.", "The crystal's relaxation moved far from the starting structure.", "The crystal lies 71 meV per atom above another structure of this formula, one built by analogy with a form of K₃PO₄, in space group Pnma. That structure has a formation energy of −2.372 eV per atom and 18.1 Å³ per atom, and is listed with 32 atoms in its primitive cell. On its own mesh of k-points, that structure's gap is 4.5 eV in r²SCAN.", "Another structure of this formula, one from the Materials Project in space group P2_13, lies 55 meV per atom below the crystal.", "No moments survive from a start with parallel spins.", "The band gap is direct, at the zone-boundary point k = (0, 0, 1). The conduction bands are as low at Γ, to within 0.01 eV. Here k is in the reciprocal axes of the conventional cell."]}, "run_times": {"relaxation_and_ground_state": ["r²SCAN single point, 3 runs (8 atoms): from 4 s (75 k-points, spin-polarised) to 15 s (245 k-points) on 4 vCPUs, summing to 26 s.", "r²SCAN relaxation, 4 runs (8 atoms, 75 k-points): from 6 s (4 steps) to 18 s (5 steps) on 4 vCPUs, summing to 45 s.", "r²SCAN single point with band energies, 2 runs (8 atoms, 75 k-points): 5 s (bands at 6 k-points) and 13 s (bands at 62 k-points) on 4 vCPUs (AMD EPYC).", "Together these used 5.9 vCPU-minutes."]}}